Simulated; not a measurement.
{"formula": "Zr5Sb3P", "space_group": "P6_3/mcm", "property": "surface energy and work function", "of": {"face": "(0 0 0 1)", "termination": "half a plane of Zr2P, with Zr3Sb3 at 1.50 Å beneath it as cut"}, "method": {"name": "r²SCAN on a slab", "program": "dft", "known_error": "In our r²SCAN tests, work functions were 0.2 eV too low on average and up to 0.7 (37 faces of 16 crystals), and five elements' mean surface energies within 21% of measurement; compounds' are untested."}, "notes": ["The surface stress is rough: in our test on one face of a metal, it went from 0.8 to 1.9 N/m with the mesh and the thickness.", "The cut leaves half of one plane on each side, and a face that ends in a whole plane can have very different values.", "The cut breaks 22.3 Zr–Zr (3.01 to 3.69 Å), 19.1 Zr–Sb (3.01 to 3.26 Å) and 4.8 Zr–P (2.61 Å) bonds per nm², for the two new faces together.", "The slab is bare and stoichiometric. A learned potential (PET-OMat) chose its cut and starting positions, from which r²SCAN relaxed it. A reconstruction may have been missed, and no other thickness was tried.", "The values leave out spin–orbit coupling."], "values": {"surface_energy_J_per_m2": 1.24, "work_function_eV": 3.41, "tensile_surface_stress_averaged_over_directions_N_per_m": 1.2, "outer_atoms_move_out_from_slab_middle_A": {"Zr": -0.25, "P": -0.07}}, "structure": {"cell": {"a": 8.521, "c": 6.012}, "sites": [["Zr", "4d", "1/3", "2/3", 0], ["Zr", "6g", 0.2505, 0, 0.25], ["Sb", "6g", 0.6004, 0, 0.25], ["P", "2b", 0, 0, 0]], "relaxed_in": "r²SCAN", "starting_structure": "a calculated one from the Materials Project", "slab": {"atoms": 72, "thickness_A": 12.0, "surface_cell": {"a": 8.52, "b": 14.76, "gamma": 90.0}}}, "ground_state": {"method": "r²SCAN", "program": "dft", "energy_above_hull_meV_per_atom": 19, "magnetic_order": "none"}, "notes_on_the_results": {"notes": ["Another cut of this face gives 1.35 J/m², as the mean of its two sides.", "Another cut of this face gives 1.26 J/m², as the mean of its two sides."]}, "run_times": {"this_property": ["The learned potential PET-OMat, first guess at the structure, which DFT may not use (18 atoms): 11 s on 4 vCPUs (Intel Xeon).", "The learned potential PET-OMat, screening and relaxations of candidate slabs, 4 runs (at most 112 atoms): from 38 s (1 face) to 4.4 min (11 faces) on 16 vCPUs, summing to 6.8 min.", "r²SCAN relaxation in a fixed cell, 6 runs (cell with vacuum): from 42 s (36 atoms, 30 k-points, 4 steps) to 7.8 min (108 atoms, 12 k-points, 6 steps) on 16 vCPUs (Intel Xeon), summing to 19 min.", "r²SCAN single point, 9 runs: from 11 s (18 atoms, 539 k-points) to 5.0 min (54 atoms, 42 k-points, cell with vacuum) on 16 vCPUs, summing to 15 min.", "r²SCAN single point, 2 runs: 2.5 min (36 atoms, 308 k-points) and 2.6 min (18 atoms, 567 k-points) on 4 vCPUs.", "Together these used 11 vCPU-hours.", "These runs were for 6 cuts of its faces together."]}}